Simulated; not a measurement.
{"formula": "Ca5Mg2In", "space_group": "Pbam", "property": "optical response and colour of a metal", "method": {"name": "r²SCAN", "program": "dft", "known_error": "In our tests on 21 metals, its reflectance near 633 nm missed the measured one by 4 percentage points in the median, but by 19 to 28 in copper, TiN and AuAl₂, and in an earlier test by 38 in VN."}, "notes": ["The spectrum is that of independent particles, without local fields or spin–orbit coupling. The free electrons' damping isn't calculated, but taken as 0.1 eV. The transitions between bands are smeared by 0.1 eV, and their lifetimes, which would smooth peaks and dips, are left out.", "A reflectance is a flat surface's at normal incidence, and the colour is that of its mirror reflection in daylight. They and ε are means over polarisations. The film is free-standing and has that mean ε, and the sunlight is AM1.5G. The sphere is far smaller than the wavelength, and a value for a range is a mean over photon energy.", "The lowest plasmon is taken as the first energy at which ε₁ rises through zero with an ε₂ under 2, or under 5 if that zero is sharp. The strongest peak of energy loss can lie far higher. Over 8 eV ε₁ often grazes zero, so the plasmon can be many eV wide, and another zero could have counted. Its energy hasn't been tested against measurement."], "values": {"unscreened_plasma_energy_of_free_electrons_eV": 2.81, "least_unscreened_plasma_energy_over_polarisations_eV": 2.59, "polarisation_of_plasmon_and_onset": "along c", "lowest_plasmon_eV": 9.72, "interband_onset_eV": null, "reflectance_percent": {"450 nm": 59, "550 nm": 67, "633 nm": 67, "650 nm": 69}, "permittivity_at_633_nm": {"ε1": -8.4, "ε2": 7.7}, "interband_ε2": {"0.5 eV": 93, "0.75 eV": 56, "1 eV": 34, "1.25 eV": 18, "1.5 eV": 12, "2 eV": 7.7, "3 eV": 3.9, "5 eV": 3.1}, "plasmonic_quality_−ε1/ε2_at_633_nm": 1.1, "colour_CIELAB": {"L*": 85, "a*": -2, "b*": 7, "C*": 7}, "sunlight_absorbed_by_an_opaque_piece_percent": 29, "daylight_through_a_10_nm_film_percent": 48, "width_of_hyperbolic_range_eV": 0.0, "absorption_of_a_small_sphere_in_water_um2_per_um3": {"400 to 700 nm": 47, "700 to 1350 nm": 5.1}, "mean_interband_ε2_from_800_to_2500_nm": 38}, "structure": {"cell": {"a": 7.1, "b": 13.648, "c": 5.503}, "sites": [["Ca", "2a", 0, 0, 0], ["Ca", "4g", 0.1234, 0.2732, 0], ["Ca", "4h", 0.1619, 0.6054, 0.5], ["Mg", "4h", 0.1451, 0.8669, 0.5], ["In", "2c", 0, 0.5, 0]], "relaxed_in": "r²SCAN", "starting_structure": "a calculated one from the Alexandria database"}, "ground_state": {"method": "r²SCAN", "program": "dft", "energy_above_hull_meV_per_atom": 59, "magnetic_order": "none"}, "notes_on_the_results": {"notes": ["The free electrons' plasma energy is 2.81 eV (2.9 along a, 2.6 along b and 2.9 along c). The plasmon is given for light polarised along c, where the crystal conducts best. With the transitions between bands, the lowest plasmon lies at 9.72 eV, where that polarisation's ε₁ rises through zero and ε₂, with the free electrons' part, is 0.17.", "Up to 8 eV, the mean ε₂ of the transitions between bands has a local peak of 3.3 at 5.2 eV. For light polarised along c, the ε₂ of the transitions between bands is already over 1 at 0.3 eV, the lowest energy that is looked at, so no onset is given. A clear window, in which it stays under 1 just above the plasmon, is looked for only where the plasmon lies under 5 eV.", "At 633 nm, by axis, ε is −6.5 + 9.9i along a, −10 + 5.6i along b and −8.1 + 7.7i along c. Depending on the polarisation, it reflects 60% along a, 77% along b and 66% along c, a contrast of 17 points.", "Between 0.5 and 5 eV, a small sphere of it in water absorbs with its most prominent peak at 4.12 eV, where its cross-section for each volume is 113 μm² per μm³ and ε is −2.0 + 2.5i. The sphere's plasmon needs ε₁ near −3.5 and a small ε₂."]}, "run_times": {"this_property": ["r²SCAN single point with independent-particle optics (16 atoms, 126 k-points, 63-point k-mesh for the optics, 278 bands, k·p interpolation between the k-points): 74 s on 16 vCPUs (AMD EPYC)."]}}